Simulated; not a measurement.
{"material": "amorphous Ta₂O₅", "defect": "Nb in place of Ta", "method": "These results are calculated by density functional theory, in the hybrid HSE06 unless a key names another functional. The film is modelled by 6 periodic cells, with no surface, which were chosen from 8 for a low energy and a wide gap. First the learned potential PET-MAD-S 1.6 quenched them from the melt at about 70 K/ps, with springs to keep hot anions from pairing. r²SCAN then aged each by keeping whichever of over 100 local disturbances lowered it, and r²SCAN+rVV10 relaxed it to zero stress. Plain r²SCAN then relaxed its atoms once more. Each site is a random Ta atom of a cell. The film only relaxes about the defect, and isn't melted or annealed with it, so an impurity that was there during growth may be bonded otherwise. Our plane-wave PAW DFT code relaxed each charge at fixed volume and spin, first in r²SCAN (500 eV) from distorted starts and from the neighbouring charges' structures, and then in HSE06 (450 eV) from the best of those, at Γ. Spin–orbit coupling and zero-point motion are left out. Charged cells have Kumagai and Oba's correction, and vertical levels that of Gake et al., both in our own code, with the film's dielectric constants from perturbation theory in r²SCAN, at Γ in one to three of its cells.", "known_error": "In our tests, mostly on vacancies, H and main-group guests in oxides and nitrides, a site's thermodynamic level in HSE06 moved by 0.05 eV in VASP at the same structures (root mean square), by 0.2 in a cell four times as large, and by 0.2 with 60% more starts, which moved a mean of six sites by 0.1. Most hardly moved, and a few by 1 eV or more. Those starts moved HSE06's vertical levels by 0.4 eV, and formation energies in both HSE06 and r²SCAN by 0.2, apart from two sites in Si₃N₄. Where we compared them, HSE06's gaps of such cells lay from about 1.5 eV under measured ones (SiO₂ and AlN) to about 1 over (Nb₂O₅), so whether a level near an edge is in a real film's gap isn't settled.", "check_against_measurements": "In HSE06, eleven vertical levels in amorphous oxides were 0.9 eV from measured absorption, photoemission and detrapping energies (root mean square), which misses our bar of 0.6, though an absorption also has the attraction that these leave out. The error in a change was 1.2 eV, against 2.1 for predicting none. HSE06's thermodynamic levels in two silicate glasses failed against redox potentials in melts: under 80% of pairs were in order, and changes were worse than predicting none. A melt compensates each charge and these cells don't, and the errors follow the defect's charge, by about 1 eV for each unit.", "definitions": "A level is the Fermi level at which two relaxed charges are equal in energy, whatever barrier lies between them. A vertical level keeps the atoms of its first charge, and has no attraction between electron and hole. Each method's edges are its own highest filled and lowest empty levels of the same cell with nothing added. They can be tail states, and they and the film's own traps can lie on the miscoordinated atoms that a fast quench leaves. U is the level at which a charge gains an electron less that at which it loses one. It is given only at sites where every carrier is on or beside the defect, and the spin on the Nb changes in both steps with no bond between anions made or broken, so its mean needn't be the difference of the mean levels. A carrier counts as spread if under about half of it lies in a sphere of 15 atoms' volume. So small a cell can't hold a shallow, hydrogen-like state. A state with no unpaired electron is spin-restricted. Each method has its own state of each charge, which is the lowest that it found, except that one with a spread carrier has to be 0.7 eV lower to count, and one with a carrier trapped elsewhere 0.5 eV. Charges that weren't tried can be lower, as the film itself can trap further carriers. A bond is any contact within 0.45 Å of the covalent radii's sum that no third atom bridges at over 80°. Formation energies have the Fermi level at the method's own valence edge, and exchange atoms with bcc Nb and bcc Ta. They leave out what the glass itself gained, where undoing the defect shows a gain. If the Nb held all the change, its formal valence would be the charge plus 5. An atom's spin or share is that in its Voronoi cell.", "charges_tried": ["+1", "0", "−1", "−2"], "site": "4 of 6", "place_angstrom": [3.02, 1.44, 3.56], "bonds_of_the_Ta_that_was_there_in_r2scan": "O at 1.82, O at 1.89, O at 1.94, O at 1.96, O at 1.99 Å", "the_host_cells_atoms_by_number_of_bonds_in_r2scan": {"O": {"2": 60, "3": 15}, "Ta": {"4": 1, "5": 14, "6": 14, "7": 1}}, "structure_before_relaxing_made_from_the_r2scan_host": {"lattice_angstrom": [[11.385, -0.149, 0.019], [-0.15, 11.592, -0.033], [0.018, -0.032, 11.585]], "positions_angstrom": {"O1": [10.08, 2.67, 7.03], "O2": [6.6, 0.81, 3.03], "O3": [1.36, 6.99, 7.25], "O4": [3.78, 0.42, 7.86], "O5": [0.48, 7.33, 9.8], "O6": [8.26, 4.22, 11.68], "O7": [0.49, 2.14, 9.58], "O8": [6.89, 9.37, 9.47], "O9": [7.6, 3.61, 7.08], "O10": [2.51, 10.36, 0.51], "O11": [4.69, 9.65, 7.81], "O12": [7.02, 8.35, 1.96], "O13": [11.04, 9.82, 5.12], "O14": [7.84, -1.3, 3.63], "O15": [6.18, 9.3, 5.57], "O16": [6.3, 3.47, 1.63], "O17": [4.39, 12.11, 4.33], "O18": [3.3, 6.65, 11.03], "O19": [7.62, 5.57, 5.23], "O20": [2.9, 8.93, 9.8], "O21": [3.16, 3.26, 3.51], "O22": [10.96, 4.2, 2.57], "O23": [5.86, 11.61, 6.14], "O24": [5.0, 9.76, 3.15], "O25": [5.49, 5.91, 6.39], "O26": [0.71, 3.21, 4.6], "O27": [2.99, 5.38, 8.45], "O28": [10.39, 6.23, 0.28], "O29": [1.05, 8.03, 0.74], "O30": [7.23, 1.32, 10.94], "O31": [9.91, 0.61, 10.91], "O32": [1.83, 5.92, 3.08], "O33": [3.13, 7.97, 2.15], "O34": [2.7, 1.44, 5.53], "O35": [10.83, 11.57, 8.2], "O36": [8.93, 3.02, 9.53], "O37": [5.44, 6.15, 1.56], "O38": [9.92, 4.56, 5.12], "O39": [10.57, 9.06, 7.38], "O40": [4.81, 8.71, 12.05], "O41": [4.74, -0.13, -0.85], "O42": [8.76, 2.34, 4.22], "O43": [1.4, 4.73, 10.34], "O44": [5.26, 4.44, 10.68], "O45": [5.44, 7.28, 4.06], "O46": [7.19, 8.03, 7.38], "O47": [10.53, 6.99, 5.65], "O48": [8.61, 5.39, 2.57], "O49": [8.7, 2.24, 1.59], "O50": [7.46, 10.57, 0.38], "O51": [10.63, 3.26, 0.09], "O52": [1.69, 3.47, 1.33], "O53": [5.51, 6.9, 9.08], "O54": [4.97, 2.94, 6.67], "O55": [10.93, 4.89, 8.23], "O56": [8.29, 5.77, 8.56], "O57": [1.56, 8.15, 4.63], "O58": [6.59, 11.63, 8.61], "O59": [1.82, 9.71, 7.11], "O60": [1.99, 11.42, 9.68], "O61": [3.05, 2.33, 10.8], "O62": [9.18, 7.98, 10.01], "O63": [1.12, 0.97, 0.16], "O64": [9.67, 8.7, 1.1], "O65": [7.14, 6.5, 11.04], "O66": [0.72, 9.73, 2.76], "O67": [3.63, 1.03, 1.75], "O68": [6.24, 3.42, 4.28], "O69": [1.26, 0.86, 3.19], "O70": [10.63, 0.6, 5.22], "O71": [8.32, 10.63, 6.8], "O72": [10.82, 6.96, 3.08], "O73": [11.19, 9.85, 10.6], "O74": [8.25, 7.74, 4.51], "O75": [9.77, 11.05, 2.4], "Ta76": [10.14, 10.75, 6.67], "Ta77": [4.39, 1.2, 6.33], "Ta78": [9.17, 4.08, 8.09], "Ta79": [6.02, 10.81, 4.24], "Ta80": [3.07, 0.58, 0.01], "Ta81": [1.41, 4.15, 3.03], "Ta82": [7.3, 2.46, 2.95], "Ta83": [11.18, 10.98, 3.55], "Ta84": [1.27, 3.03, 11.06], "Ta85": [6.26, 4.25, 5.96], "Ta86": [4.24, 5.78, 9.75], "Ta87": [8.92, 2.14, 11.29], "Ta88": [6.42, 4.98, 0.48], "Ta89": [9.8, 4.78, 1.17], "Ta90": [6.43, 11.18, 10.41], "Ta91": [1.08, 5.91, 8.8], "Ta92": [5.16, 7.96, 2.25], "Ta93": [10.33, 2.7, 5.2], "Ta94": [8.29, 9.75, 1.81], "Ta95": [1.19, 7.81, 2.8], "Ta96": [0.49, 8.29, 6.22], "Ta97": [10.72, 8.1, 11.14], "Ta98": [2.96, 10.22, 8.42], "Ta99": [6.54, 9.98, 7.49], "Ta100": [7.51, 7.32, 9.38], "Ta101": [2.94, 8.55, 11.71], "Ta102": [0.22, 0.26, 10.04], "Ta103": [6.63, 7.31, 5.51], "Ta104": [9.4, 6.22, 4.26], "Nb105": [3.02, 1.44, 3.56]}}, "gap_in_hse06_ev": 5.05, "gap_in_r2scan_ev": 3.94, "levels": [{"charges": "+1/0", "above_valence_edge_in_hse06_ev": 0.82, "below_conduction_edge_in_hse06_ev": 4.23, "above_valence_edge_in_r2scan_ev": 0.13, "notes_on_hse06": ["Here the spin changes on the atoms beside the Nb, and hardly on the Nb itself."]}, {"charges": "0/−1", "above_valence_edge_in_hse06_ev": 4.36, "below_conduction_edge_in_hse06_ev": 0.7, "above_valence_edge_in_r2scan_ev": 3.63}, {"charges": "−1/−2", "above_valence_edge_in_hse06_ev": 4.88, "below_conduction_edge_in_hse06_ev": 0.17, "above_valence_edge_in_r2scan_ev": 3.98}], "vertical_levels": [{"from_charge": "+1", "to_charge": "0", "above_valence_edge_in_hse06_ev": 2.74, "below_conduction_edge_in_hse06_ev": 2.32}, {"from_charge": "0", "to_charge": "−1", "above_valence_edge_in_hse06_ev": 5.19, "below_conduction_edge_in_hse06_ev": -0.14, "notes_on_hse06": ["Here it lies within the conduction band."]}, {"from_charge": "−1", "to_charge": "0", "above_valence_edge_in_hse06_ev": 3.35, "below_conduction_edge_in_hse06_ev": 1.7}, {"from_charge": "−2", "to_charge": "−1", "above_valence_edge_in_hse06_ev": 3.71, "below_conduction_edge_in_hse06_ev": 1.34}], "u_by_charge_in_hse06_ev": {"−1": 0.52}, "states_in_hse06": [{"charge": "+1", "unpaired_electrons": 1, "carriers": "on or beside the defect", "lowest_of_the_charges_tried_at_fermi_levels": "below 0.82 eV", "formation_energy_in_r2scan_ev": 0.48, "correction_included_in_hse06_ev": 0.05, "bonds_of_the_added_Nb": "O at 1.80, O at 1.85, O at 1.85, O at 1.94, O at 2.22 Å", "atoms_with_most_spin": [{"atom": "O34", "spin": 0.79, "from_the_added_atom_angstrom": 2.2, "bonds": "Ta at 1.99, Nb at 2.22 Å"}, {"atom": "O17", "spin": 0.2, "from_the_added_atom_angstrom": 1.9, "bonds": "Nb at 1.94, Ta at 2.09, Ta at 2.21 Å"}], "other_minima": [{"uncorrected_energy_over_this_in_hse06_ev": -0.15, "unpaired_electrons": 1, "carriers": "some trapped elsewhere in the film"}, {"uncorrected_energy_over_this_in_hse06_ev": 0.1, "unpaired_electrons": 1}], "unpaired_electrons_tried_in_either_method": [1], "starts": {"HSE06": 4, "r²SCAN": 8}, "largest_force_ev_per_angstrom": 0.009, "relaxed_positions_of_atoms_that_moved_over_0.15_angstrom": {"O2": [6.33, 0.92, 3.24], "O14": [7.76, -1.2, 3.56], "O17": [4.08, 11.93, 4.43], "O34": [2.65, 1.27, 5.49], "O49": [8.53, 2.02, 1.59], "O67": [3.72, 1.04, 1.6], "Ta80": [3.06, 0.56, -0.16], "Nb105": [3.07, 1.37, 3.31]}}, {"charge": "0", "unpaired_electrons": 0, "lowest_of_the_charges_tried_at_fermi_levels": "above 0.82 eV and below 4.36 eV", "formation_energy_in_r2scan_ev": 0.62, "bonds_of_the_added_Nb": "O at 1.80, O at 1.88, O at 1.94, O at 1.96, O at 1.98 Å", "unpaired_electrons_tried_in_either_method": [0], "starts": {"HSE06": 1, "r²SCAN": 8}, "largest_force_ev_per_angstrom": 0.029}, {"charge": "−1", "unpaired_electrons": 1, "carriers": "on or beside the defect", "lowest_of_the_charges_tried_at_fermi_levels": "above 4.36 eV and below 4.88 eV", "formation_energy_in_r2scan_ev": 4.25, "correction_included_in_hse06_ev": 0.08, "bonds_of_the_added_Nb": "O at 1.82, O at 1.97, O at 1.97, O at 2.03, O at 2.07 Å", "atoms_with_most_spin": [{"atom": "Nb105", "spin": 0.69}], "unpaired_electrons_tried_in_either_method": [1], "starts": {"HSE06": 1, "r²SCAN": 7}, "largest_force_ev_per_angstrom": 0.039}, {"charge": "−2", "unpaired_electrons": 0, "carriers": "on or beside the defect", "lowest_of_the_charges_tried_at_fermi_levels": "above 4.88 eV", "formation_energy_in_r2scan_ev": 8.23, "correction_included_in_hse06_ev": 0.31, "bonds_of_the_added_Nb": "O at 1.85, O at 1.96, O at 1.98, O at 2.04, O at 2.08 Å", "other_minima": [{"uncorrected_energy_over_this_in_hse06_ev": 0.1, "unpaired_electrons": 2, "carriers": "some trapped elsewhere in the film"}], "unpaired_electrons_tried_in_either_method": [0, 2], "starts": {"HSE06": 2, "r²SCAN": 11}, "largest_force_ev_per_angstrom": 0.035, "relaxed_positions_of_atoms_that_moved_over_0.15_angstrom": {"O2": [6.75, 0.75, 2.97], "O17": [4.58, 12.16, 4.2], "O34": [2.51, 0.75, 5.48], "O54": [4.82, 2.94, 6.5], "O69": [1.15, 0.97, 3.2], "Ta77": [4.29, 1.14, 6.09], "Nb105": [3.06, 1.46, 3.72]}}]}